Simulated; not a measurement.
{"property": "migration barrier of a dopant or an impurity", "host": "Y3Al5O12", "host_structure": "garnet", "guest": "Au", "defect": "interstitial Au", "charge": -1, "unpaired_electrons": 0, "choice_of_charge": "A rough first look in r²SCAN tried the charges +3, +1 and −1. This one was taken as the lowest of those over part of the gap. It needn't be the stable one at a given Fermi level.", "definition": "The highest point of the lowest path that was found on which the guest can travel without end in at least one direction, counted from the defect's lowest form (a form is a relaxed local minimum), at a fixed charge and spin. As for diffusion in equilibrium, the path needn't pass through that form, though a guest that starts there has to get out of it first. The guest may take a host atom's site while that atom stays beside it (within 3.3 Å for the lowest form, unless the path has a lower one, and about 4.7 Å on the way, or 0.3 Å more in the larger cell). It leaves out the energy to form the defect, and any trapping at others.", "method": "Plane-wave PAW DFT in our DFT code, on the host's r²SCAN lattice, with the supercell fixed and all atoms free. Forms were relaxed from many starts and joined by climbing-image elastic bands, in r²SCAN at 420 eV, in 80 sites with one mean-value k-point. The search then went on from its low forms and hops in 320 sites with the Γ point. In all it took 117 relaxations and 79 bands in r²SCAN. r²SCAN's barrier is from single points on the deciding structures, at 520 eV with one mean-value k-point. HSE06's adds to each of those the change from r²SCAN to HSE06 in the 80-site cell, where both relaxed the forms and the bands. HSE06 had no search of its own. The barrier has no spin polarisation. Single points at 420 eV, with the searches' k-points, then tested the lowest form and the highest saddle against r²SCAN's triplet and, if that lay under 2.5 eV above, against a start with opposite spins. Warnings about magnetism can come from those. A charged cell has a uniform background, and no correction, which would nearly cancel in a barrier. There is no zero-point, thermal, spin–orbit or added dispersion term.", "known_errors": "Against measured barriers of interstitials, r²SCAN missed 13 in covalent semiconductors, mostly silicon, by 0.11 eV on average (at worst 0.75 too low); 5 of H, Li and He in TiO₂, SnO₂ and In₂O₃ by 0.42 eV on average (at worst 1.15 too low); and 10 loosely measured ones, most in nitrides, by 0.43 eV on average (at worst 1.15 too low). HSE06 did about as well. None was of a halogen or in HfO₂, ZrO₂ or Al₂O₃, and a measured barrier can include trapping or be along a harder direction. The search can miss a lower form or path. A second one, with other random starts and twice the effort, moved 3 of 97 barriers by over 0.1 eV. VASP, on the same structures, came within 0.02 eV of 18 r²SCAN barriers of closed-shell defects in hosts with a gap, on average, and 0.11 at worst.", "doubts": ["Some of these results are doubtful; see the notes after them."], "migration_barrier_eV": {"r2SCAN": 1.16, "HSE06": 1.12}, "r2SCAN_barrier_is_for_travel": "in all three dimensions", "directions": {"about": "These are r²SCAN's as relaxed, and those by extent count from form A. Directions and planes are in the conventional cell, and stand for their equivalents, which together may span more dimensions than one path does. All but the lowest had a lighter search, and so are upper bounds.", "r2SCAN_barriers_by_extent_of_travel_eV": {"in all three dimensions": 1.16}}, "path": {"about": "Structures and energies here are r²SCAN's as relaxed, before the final single points, and energies count from form A. A letter stands for all of a form's copies by symmetry, and a hop may be taken either way. Up to five of the lowest forms are listed, with those on the path. Other atoms than those named may lie well off their sites.", "forms": {"A": {"r2SCAN_energy_eV": 0.0, "is": "Au 0.6 Å from a site of O, with a displaced O atom 3.3 Å from it. Nearest to the guest are 2 Al at 2.33 to 2.46 Å, 3 O at 2.51 to 2.54 Å, 2 Y at 2.74 to 2.89 Å and 1 Al at 2.90 Å."}, "B": {"r2SCAN_energy_eV": 0.31, "is": "Au 0.7 Å from a site of O, with a displaced O atom 2.6 Å from it. Nearest to the guest are 2 Al at 2.45 to 2.47 Å, 6 O at 2.52 to 3.01 Å, 2 Y at 2.66 to 2.82 Å and 1 Al at 2.89 Å."}, "C": {"r2SCAN_energy_eV": 0.57, "is": "Au between the sites, with a displaced O atom 2.6 Å from it. Nearest to the guest are 3 Al at 2.32 to 2.58 Å, 2 O at 2.33 to 2.40 Å, 2 O at 2.60 to 2.63 Å and 1 Y at 2.65 Å."}, "D": {"r2SCAN_energy_eV": 0.65, "is": "Au between the sites, with a displaced O atom 2.6 Å from it. Nearest to the guest are 4 O at 2.30 to 2.62 Å, 2 Al at 2.31 to 2.33 Å, 1 Al at 2.74 Å and 1 Y at 2.81 Å."}, "E": {"r2SCAN_energy_eV": 0.66, "is": "Au between the sites. Nearest to the guest are 3 O at 2.33 to 2.43 Å, 2 Al at 2.34 to 2.40 Å, 1 Al at 2.60 Å, 1 Y at 2.68 Å and 1 O at 2.69 Å."}, "F": {"r2SCAN_energy_eV": 0.81, "is": "Au between the sites, with a displaced O atom 2.4 Å from it. Nearest to the guest are 3 Al at 2.30 to 2.52 Å, 2 O at 2.31 to 2.40 Å, 2 O at 2.64 to 2.69 Å and 1 Y at 2.79 Å."}}, "hops": [{"hop": 1, "between": ["E", "B"], "largest_moves": "O by 1.8 Å, Au by 1.4 Å and O by 1.0 Å", "r2SCAN_energies_along_it_eV": [0.66, 0.69, 0.66, 0.9, 1.12, 1.16, 0.9, 0.48, 0.31], "is_the_highest": true}, {"hop": 2, "between": ["C", "E"], "largest_moves": "O by 1.0 Å and Au by 0.7 Å", "r2SCAN_energies_along_it_eV": [0.57, 0.68, 0.8, 0.72, 0.66]}, {"hop": 3, "between": ["C", "D"], "largest_moves": "O by 1.2 Å, O by 1.0 Å and Au by 0.8 Å", "r2SCAN_energies_along_it_eV": [0.57, 0.8, 0.72, 0.67, 0.69, 0.65]}, {"hop": 4, "between": ["D", "F"], "largest_moves": "O by 1.8 Å and Au by 1.0 Å", "r2SCAN_energies_along_it_eV": [0.65, 0.7, 0.68, 0.67, 0.77, 0.85, 0.81]}, {"hop": 5, "between": ["D", "F"], "largest_moves": "Au by 1.1 Å", "r2SCAN_energies_along_it_eV": [0.65, 0.77, 0.88, 0.86, 0.81]}, {"hop": 6, "between": ["B", "C"], "largest_moves": "Au by 0.9 Å, O by 0.9 Å and Al by 0.8 Å", "r2SCAN_energies_along_it_eV": [0.31, 0.37, 0.54, 0.67, 0.64, 0.57]}], "a_sequence_of_hops_that_repeats": [1, 2, 3, 4, 5, 4, 5, 3, 6], "at_the_highest_saddle": "Nearest to the guest are 1 Al at 2.33 Å, 4 O at 2.36 to 2.64 Å, 1 Y at 2.60 Å and 2 Al at 2.73 to 2.91 Å.", "r2SCAN_top_of_the_lowest_path_found_that_passes_through_A_as_relaxed_eV": 1.54}, "r2SCAN_as_relaxed_by_sites_in_the_supercell_eV": {"80": 0.79, "320": 1.16, "80, for the larger cell's form and saddle": 1.03}, "structures": {"about": "The cells are the host's r²SCAN ones. The atoms are those within 4.5 Å of the guest, in Å from it, as r²SCAN relaxed them. The saddle needn't lie beside the lowest form.", "space_group": "Ia-3d (230)", "conventional_cell_ang": [[12.009, 0.0, 0.0], [0.0, 12.009, 0.0], [0.0, 0.0, 12.009]], "supercell_ang": [[12.009, 12.009, 0.0], [12.009, -12.009, 0.0], [-12.009, 0.0, -12.009]], "lowest_form": ["Au 0.00 0.00 0.00", "Al 1.05 1.84 0.95", "Al 1.32 -1.88 -0.89", "O -1.31 -1.37 -1.65", "O 0.62 -2.08 1.29", "O -1.66 -0.18 1.91", "Y -2.53 0.20 -1.04", "Y 0.92 1.66 -2.18", "Al -0.54 -1.42 2.46", "O 1.36 -0.96 -2.48", "O 2.81 -1.10 -0.06", "O -0.25 2.33 2.04", "O 2.21 1.08 2.03", "O -1.48 2.05 -1.96", "O -0.02 -3.14 -0.94", "O 1.60 2.89 -0.32", "O -2.68 1.96 0.52", "Al -1.84 -2.83 -0.73", "Al -2.06 1.62 2.34", "Y 2.47 -1.42 2.38", "O -3.29 -1.74 -0.04", "O 0.61 -0.75 3.61", "Al -2.04 3.12 -0.66", "Y -0.58 -1.34 -3.72", "O 3.32 1.23 -1.88", "Al 3.96 0.10 -0.67", "O -0.26 1.03 -4.05", "O -2.59 -0.02 -3.31", "O 2.19 -3.45 -1.11", "Y 0.95 1.62 3.89", "O -0.82 4.25 -0.06", "O -1.71 -2.62 3.01", "O -1.62 -4.03 0.63", "Y -3.54 -1.40 2.28"], "highest_saddle": ["Au 0.00 0.00 0.00", "Al -0.98 -2.08 0.36", "O 1.09 1.35 1.59", "O -1.70 -0.81 1.48", "O 0.32 -2.41 -0.87", "Y 0.81 1.93 -1.55", "O -1.09 2.40 0.03", "Al -0.69 1.82 1.91", "Al -2.19 1.55 -1.13", "O -1.14 1.08 -2.49", "Al 2.26 0.07 1.89", "Al 2.23 -1.63 -1.11", "O 2.81 -1.06 0.62", "Y -0.77 -1.49 -2.58", "O 2.55 0.43 -1.85", "O -2.17 -2.26 -0.91", "O -0.05 -2.84 1.66", "O -3.37 0.33 -0.58", "O 1.66 -1.09 3.07", "Y -0.78 -1.51 3.33", "O -0.44 0.97 3.61", "O 1.68 -1.84 -2.93", "O 2.65 2.83 -0.57", "O -2.49 1.90 2.36", "O 2.25 -3.41 -0.38", "O -0.12 3.50 2.24", "Y -3.75 0.00 1.84", "Y 2.28 -3.00 1.87", "Al 3.73 1.55 -1.17", "Al -3.81 -1.49 -1.20", "Y 2.34 3.11 1.83", "O 1.04 1.98 -3.74", "Al 0.75 -4.23 -1.12", "O 3.52 1.18 2.45", "O 0.48 4.14 -1.59", "O -3.17 -1.07 -2.97"]}, "notes_on_the_results": {"doubts": ["r²SCAN's barrier changed by +0.37 eV from the smaller supercell to the larger, so it may not be converged in the cell's size.", "In r²SCAN a form with the displaced host atom further from the guest, or the host further rearranged, lies up to 0.9 eV below the lowest compact form. It isn't the zero here, so the barrier may be too low by that much, or the defect may break up before it travels."]}, "warnings_in_any_run_including_those_set_aside": {"cutoff_below_recommended": "The cutoff of 420 eV is below the recommended 500 eV.", "lost_moment": "An atom or the cell lost its initial magnetic moment.", "changed_orbitals": "An atom's p, d or f electrons moved to other orbitals or atoms between two SCF runs.", "neb_end_point": "The first end point is at least 0.542 eV higher than another geometry on the same side of the energy maximum, so the barrier from this end point is underestimated."}, "run_times": ["a first look at one charge, with several r²SCAN relaxations side by side, in our DFT code (81 atoms): 431 s on 16 vCPUs (AMD EPYC).", "a stretch of the search, which is many r²SCAN relaxations and elastic bands, in our DFT code, 3 runs (81 to 321 atoms): 3,894 to 6,425 s each on 16 vCPUs (AMD EPYC).", "r²SCAN single point, in our DFT code, 2 runs (81 atoms): 13 to 17 s each on 16 vCPUs (AMD EPYC).", "r²SCAN single point, at the higher cutoff and on the finer mesh, in our DFT code, 2 runs (321 atoms): 84 to 91 s each on 16 vCPUs (AMD EPYC).", "relaxations in r²SCAN and then in HSE06, in our DFT code (81 atoms): 85 s on 16 vCPUs (AMD EPYC).", "elastic bands in r²SCAN and then in HSE06, with their ends' relaxations, in our DFT code (81 atoms): 341 s on 16 vCPUs (AMD EPYC).", "HSE06 single point, in our DFT code (81 atoms): 46 s on 16 vCPUs (AMD EPYC).", "r²SCAN single points that test a closed shell against spin-polarised states, in our DFT code, 3 runs (81 to 321 atoms): 41 to 213 s each on 16 vCPUs (AMD EPYC)."]}